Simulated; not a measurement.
{"formula": "Cr5Te6", "space_group": "P-31c", "property": "band gap", "method": {"name": "HSE06, without phonons or spin–orbit coupling", "program": "dft", "known_error": "In our tests HSE06 and r²SCAN disagreed on which magnets are half-metals, as on Co₂MnSi and Co₂FeSi, and we have no test of one spin's gap against measurement."}, "notes": ["HSE06 exaggerates a metal's splitting of the spins, and can make a half-metal of one that really has no such gap, or no moments.", "The calculation keeps the crystal's symmetry, so it could miss a gap that needs orbitals or charges to order, or atoms to pair.", "The remaining notes are on the crystal's structure and ground state.", "r²SCAN can give a metal moments that are too large, or that the real one lacks, and can choose the wrong order.", "r²SCAN's large moments on Cr made several metals' volumes over 5% too large in our tests.", "r²SCAN puts the magnetic metals Cr, Fe and Co too low in energy beside many of their compounds, so this crystal's energy above the hull may be too high."], "caution": "The crystal's structure or ground state is in some doubt; see the notes after the results.", "structure": {"cell": {"a": 7.024, "c": 12.702}, "sites": [["Cr", "2a", 0, 0, 0.25], ["Cr", "2b", 0, 0, 0], ["Cr", "2c", "1/3", "2/3", 0.25], ["Cr", "4f", "1/3", "2/3", 0.5072], ["Te", "12i", 0.0065, 0.3367, 0.1218]], "relaxed_in": "r²SCAN", "starting_structure": "a guess, made by putting other elements into another crystal's structure, and relaxing or resizing it with learned potentials"}, "values": {"band_gap_eV": 0.0, "gap_of_one_spin_eV": 1.51}, "ground_state": {"method": "r²SCAN", "program": "dft", "energy_above_hull_meV_per_atom": 3, "band_gap_eV": 0.0, "band_gap_with_spin_orbit_eV": 0.0, "magnetic_order": "ferromagnetic"}, "notes_on_the_results": {"notes": ["It is a half-metal in HSE06: the minority spin has a gap of 1.51 eV, with the Fermi level about 0.4 eV above the gap's lower edge.", "In r²SCAN it is a half-metal too.", "The remaining notes are on the crystal's structure and ground state.", "The Cr ions lie on a symmetry axis and, by a rough count from the net moment, may have their d level partly filled, and no run started from a Jahn–Teller distortion that alternates from ion to ion. So r²SCAN could have missed a gap that needs such a distortion, or an order of the orbitals or charges."]}, "run_times": {"this_property": ["HSE06 single point with band energies, 2 runs (22 atoms, 48 k-points, bands at 9 k-points, spin-polarised): 3.5 to 5.4 min each on 32 vCPUs (Intel Xeon).", "PBEsol+U single point, 6 runs (22 atoms, 2×2×2 k-mesh, spin-polarised): 18 to 36 s each on 4 vCPUs (Intel Xeon), summing to 3.0 min.", "PBEsol+U search for the lowest filling of the orbitals (22 atoms, 2×2×2 k-mesh, spin-polarised, light settings): 58 s on 4 vCPUs (Intel Xeon).", "Together these used 5.0 vCPU-hours."]}}